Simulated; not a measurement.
{"formula": "AuSn2Bi", "space_group": "R3m", "property": "Mössbauer parameters", "of": {"nucleus": "119Sn"}, "method": {"name": "r²SCAN+rVV10", "program": "dft", "known_error": "In our tests its isomer shifts missed 27 measured ones by 0.12 mm/s on average, and its splittings were typically a quarter off, and too large for tin(II)."}, "notes": ["The parameters are for atoms at rest. Velocities are for the γ ray of 23.87 keV. The splitting has the sign of eQVzz, for the excited level's tabulated quadrupole moment Q of −132 mb (Stone, IAEA, INDC(NDS)-0833, 2021). A site's number counts its element's sites in the structure's order.", "The isomer shift is against CaSnO₃ or SnO₂, from the density at the nucleus by a straight line that is fitted to the measured shifts of 27 sites. How well it ranks similar crystals hasn't been tested.", "Spin–orbit coupling is left out, which can move the gradients at and beside Au, Sn and Bi. In our tests it moved some heavy elements' by next to nothing, and Bi's in Bi₂Se₃ by over half."], "values": {"sites": {"Sn1": {"isomer_shift_mm_per_s": 2.51, "quadrupole_splitting_mm_per_s": -0.44, "Vzz_1e21_V_per_m2": 5.26, "asymmetry": 0, "Vzz_axis": "along c"}, "Sn2": {"isomer_shift_mm_per_s": 2.49, "quadrupole_splitting_mm_per_s": -0.25, "Vzz_1e21_V_per_m2": 3.01, "asymmetry": 0, "Vzz_axis": "along c"}}, "mean_isomer_shift_mm_per_s": 2.5}, "structure": {"cell": {"a": 4.28, "c": 20.334}, "sites": [["Au", "3a", 0, 0, 0], ["Sn", "3a", 0, 0, 0.3992], ["Sn", "3a", 0, 0, 0.5976], ["Bi", "3a", 0, 0, 0.8348]], "relaxed_in": "r²SCAN+rVV10", "starting_structure": "a calculated one from the Alexandria database"}, "ground_state": {"method": "r²SCAN+rVV10", "program": "dft", "energy_above_hull_meV_per_atom": 103, "magnetic_order": "none"}, "notes_on_the_results": {"notes": ["By Löwdin's projections, Sn1's valence shell holds 1.69 s and 2.51 p electrons, of which the p orbital along the axis of Vzz holds 0.78 electrons, and the two across it 0.86 each on average; Sn2's valence shell holds 1.67 s and 2.49 p electrons, of which the p orbital along the axis of Vzz holds 0.80 electrons, and the two across it 0.85 each on average. These counts move charge from anions to cations, so they compare only between sites with like neighbours, and to about 0.03 electron. In our tests an imbalance of under 0.2 electron followed the gradient poorly. In a few test crystals an s electron was worth about +3.6 mm/s of shift, and a p electron −0.4."]}, "run_times": {"this_property": ["r²SCAN+rVV10 single point with electric field gradients, 2 runs (4 atoms): 13 s (4,000 k-points) and 31 s (10,584 k-points) on 16 vCPUs (Intel Xeon).", "r²SCAN+rVV10 single point (4 atoms, 2,048 k-points): 56 s on 4 vCPUs (Intel Xeon).", "Together these used 15 vCPU-minutes."]}}